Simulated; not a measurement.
{"formula": "RhIr", "space_group": "C2/m", "property": "optical response and colour of a metal", "method": {"name": "r²SCAN", "program": "dft", "known_error": "In our tests on 21 metals, its reflectance near 633 nm missed the measured one by 4 percentage points in the median, but by 19 to 28 in copper, TiN and AuAl₂, and in an earlier test by 38 in VN."}, "notes": ["The spectrum is that of independent particles, without local fields or spin–orbit coupling. The free electrons' damping isn't calculated, but taken as 0.1 eV. The transitions between bands are smeared by 0.1 eV, and their lifetimes, which would smooth peaks and dips, are left out.", "A reflectance is a flat surface's at normal incidence, and the colour is that of its mirror reflection in daylight. They and ε are means over polarisations. The film is free-standing and has that mean ε, and the sunlight is AM1.5G. The sphere is far smaller than the wavelength, and a value for a range is a mean over photon energy. The dip is the lowest clear local minimum from 390 to 750 nm, and its place is only rough.", "The lowest plasmon is taken as the first energy at which ε₁ rises through zero with an ε₂ under 2, or under 5 if that zero is sharp."], "caution": "The crystal's structure or ground state is in some doubt; see the notes after the results.", "values": {"unscreened_plasma_energy_of_free_electrons_eV": 7.79, "least_unscreened_plasma_energy_over_polarisations_eV": 7.34, "polarisation_of_plasmon_and_onset": "in the direction in which the crystal conducts best", "lowest_plasmon_eV": null, "interband_onset_eV": null, "reflectance_percent": {"450 nm": 71, "550 nm": 74, "633 nm": 72, "650 nm": 72}, "permittivity_at_633_nm": {"ε1": -16, "ε2": 40}, "dip_in_reflectance": {"wavelength_nm": 420, "reflectance_percent": 69}, "interband_ε2": {"0.5 eV": 143, "0.75 eV": 80, "1 eV": 62, "1.25 eV": 49, "1.5 eV": 39, "2 eV": 39, "3 eV": 25, "5 eV": 6.2}, "plasmonic_quality_−ε1/ε2_at_633_nm": 0.41, "colour_CIELAB": {"L*": 88, "a*": -2, "b*": 2, "C*": 2}, "sunlight_absorbed_by_an_opaque_piece_percent": 23, "daylight_through_a_10_nm_film_percent": 9, "width_of_hyperbolic_range_eV": 0.0, "absorption_of_a_small_sphere_in_water_um2_per_um3": {"400 to 700 nm": 7.4, "700 to 1350 nm": 2.2}, "mean_interband_ε2_from_800_to_2500_nm": 67}, "structure": {"cell": {"a": 9.953, "b": 2.715, "c": 4.7, "beta": 118.11}, "sites": [["Rh", "4i", 0.1233, 0, 0.4561], ["Ir", "4i", 0.3733, 0, 0.0392]], "relaxed_in": "r²SCAN", "starting_structure": "a calculated one from the Alexandria database"}, "ground_state": {"method": "r²SCAN", "program": "dft", "energy_above_hull_meV_per_atom": 62, "magnetic_order": "none"}, "notes_on_the_results": {"notes": ["The free electrons' plasma energy is 7.79 eV (8.3 perpendicular to the bc plane, 7.6 along b and 7.3 along c). The plasmon is given for light polarised in the direction in which the crystal conducts best. That polarisation's ε₁ first rises through zero at 9.10 eV, but with an ε₂ of 2.1 that is too damped to count as a plasmon. With such a loss a zero counts only if its width is under a fifth of its energy, and this one's width is 2.97 eV. That polarisation has no plasmon up to 24 eV.", "For light polarised in the direction in which the crystal conducts best, the ε₂ of the transitions between bands is already over 1 at 0.3 eV, the lowest energy that is looked at, so no onset is given.", "At 633 nm, depending on the polarisation, the reflectance runs from 69 to 77%, a contrast of 8 points.", "The absorption of a small sphere of it in water has no strong, clear peak between 0.5 and 5 eV, but rises to 54 μm² per μm³ by 5 eV. The sphere's plasmon needs ε₁ near −3.5 and a small ε₂.", "The remaining notes are on the crystal's structure and ground state.", "Another structure of this formula, one from the Materials Project in space group R-3m, lies 60 meV per atom below the crystal."]}, "run_times": {"this_property": ["r²SCAN single point with independent-particle optics (4 atoms, 1,125 k-points, 76 bands, k·p interpolation between the k-points): 2.2 min on 4 vCPUs (Intel Xeon)."]}}